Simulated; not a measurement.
{"formula": "ZrFeAs2", "space_group": "P4/nmm", "property": "magnetic ground state among collinear orders", "method": {"name": "r²SCAN", "program": "dft", "known_error": "On metals of V to Ni other than oxides and halides in our tests, it told rightly whether a magnet has a net moment or is an antiferromagnet in 82 of 96, made strong magnets' net moments 14% too large on average, and gave moments to 13 of 22 that have no magnetic order. Its competing phases and elements may have used any of our builds. Put on one zero, their energies agreed within 0.13 meV per atom in nine of ten, but about one magnetic run in fifty ended in another state."}, "notes": ["The moments are spins alone, and a site's is that within a sphere whose radius is about 0.4 of its atom's shortest bond.", "r²SCAN puts the magnetic metals Cr, Fe and Co too low in energy beside many of their compounds, so one that has been made can seem unstable, most of all where that element is among its competing phases.", "Plain r²SCAN's moments in the antiferromagnetic metals that we tested were about right where the measured ones are large, but 1 to 2 μB too high where those are about 2 μB or less. Plain r²SCAN also gives moments, small or large, to many metals that have no magnetic order.", "In square sheets of Fe in tetrahedra, r²SCAN gives moments that are too large, and often a gap. Real crystals with such sheets are mostly metals, with smaller moments or, as in FeSe and LiFeAs, no magnetic order."], "caution": "Some of these results are doubtful; see the notes after them.", "structure": {"origin_choice": 2, "cell": {"a": 3.743, "c": 9.641}, "sites": [["Zr", "2c", 0.25, 0.25, 0.2778], ["Fe", "2a", 0.75, 0.25, 0], ["As", "2b", 0.75, 0.25, 0.5], ["As", "2c", 0.25, 0.25, 0.824]], "relaxed_in": "r²SCAN", "starting_structure": "a calculated one from the Alexandria database"}, "values": {"magnetic_order": "antiferromagnetic", "kind_of_order_is_decided_in_this_method": true, "net_moment_μB_per_formula_unit": 0.0, "site_moments_μB": {"Zr": [0.04, -0.04], "Fe": [2.83, -2.83]}, "list_of_orders": [{"order": "parallel spins", "energy_meV_per_magnetic_atom": 0}, {"order": "the ground state's order (spins opposed in none of the Fe–Fe pairs at 2.65 Å, none at 3.75 Å and all at 9.63 Å)", "energy_meV_per_magnetic_atom": 1.2}, {"order": "spins opposed in 1/4 of the Fe–Fe pairs at 2.65 Å, half at 3.75 Å and all at 9.63 Å", "energy_meV_per_magnetic_atom": 105}, {"order": "spins opposed in half of the Fe–Fe pairs at 2.65 Å, half at 3.75 Å and none at 9.63 Å", "energy_meV_per_magnetic_atom": 193}, {"order": "spins opposed in all of the Fe–Fe pairs at 2.65 Å, none at 3.75 Å and all at 9.63 Å", "energy_meV_per_magnetic_atom": 373}]}, "ground_state": {"method": "r²SCAN", "program": "dft", "energy_above_hull_meV_per_atom": 35}, "notes_on_the_results": {"notes": ["By their coarse meshes of k-points, the list's energies can be several meV off.", "Spins are parallel out to 9.54 Å, and opposed in all of the Fe–Fe pairs at 9.64 Å and in all at 10.00 Å. The spins form alternating (001) layers, 9.6 Å apart.", "This is the lowest state found from 16 collinear starts. The list's distances and energies, per Fe, are from rougher runs with fewer k-points, on the structure relaxed from parallel spins. With the two compared states relaxed and with the full k-points, this state lies 5.0 meV per Fe below parallel spins. The list leaves out further states, from +194 up."]}}